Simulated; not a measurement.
{"material": "amorphous SiO₂/largely crystalline HfO₂ with an oxide layer of 75% Li and 25% Pb", "family": "dipole layers between amorphous silica and largely crystalline hafnia", "design": {"dopant": "Li", "codopant": "Pb", "share": 25}, "added_cations_1e14_per_cm2": {"Li": 5.44, "Pb": 1.81}, "method": "Learned potentials made this structure. NEP89 quenched the two films, and PET-MAD relaxed them, and then, with every mass set to 25 u, melted the middle of the stack at 5000 K, held it at 3200 K for 4.5 ps, cooled it to 1400 K in 9 ps and then to 100 K, and relaxed it. r²SCAN at 500 eV (PAW, Γ point, dipole correction) then relaxed it for up to 12 steps, towards 0.12 eV/Å. Atoms tagged 0 stayed where the potentials put them, and those tagged 2 moved as one body. The undoped stacks' and crystalline oxides' values were calculated beforehand in the DFT code, with the same PAW files. A threshold shift is the vacuum step of a blank, which is the same stack with a layer of HfO₂, less this stack's.", "check_against_measurements": "This method missed its check: for six elements, differences between mean shifts were 0.32 V off, where 0.25 was allowed and predicting no change gives 0.44. That supports a large change's direction, and not its size. The other quantities are unchecked. No measured shift was compared for Li. No measured shift was compared for Pb.", "limits": "There is no silicon channel, gate metal or fixed charge, and the layer was put at the interface by hand. The potentials have no explicit long-range electrostatics. PET-MAD's energies favour large dipoles more than r²SCAN's do, so it probably exaggerates differences between layers. The slab's free faces can set its gap. The melt's height is fixed by an assumed volume for each oxide, which the added thickness mostly repeats.", "note": "This is one small glass. Its step scatters from glass to glass by 0.6 to 1.2 V, depending on the layer, so only the mean of many is a prediction. A state's shares are as the DFT code divides it among the atoms, and another division would give other shares.", "zero_of_the_shifts": "The blank only adds HfO₂ to HfO₂, which should shift nothing, yet its vacuum step lies 0.26 ± 0.05 V from that of the stack with no layer, for an unknown cause. So the zero of these shifts is unsure by about that much, and those from the blank were mostly more negative than the measured ones.", "threshold_shift_of_all_cells_V": {"mean": -0.996, "standard_error": 0.079, "cells": 126, "mean_from_the_stack_with_no_layer": -0.726}, "r2SCAN": {"vacuum_step_hafnia_less_silica_eV": -0.94, "slab_gap_eV": 3.763, "highest_filled_state_shares": {"O": 0.76, "Si": 0.02, "Hf": 0.03, "Pb": 0.18, "Li": 0.01}, "lowest_empty_state_shares": {"O": 0.4, "Si": 0.0, "Hf": 0.59, "Pb": 0.0, "Li": 0.0}, "threshold_shift_V": -0.882, "largest_force_left_eV_per_angstrom": 0.086, "dopants": {"Li": {"effective_coordination_number": 3.06, "oxygen_bond_angstrom": 1.974, "share_of_its_oxygens_on_Si": 0.53, "share_of_its_oxygens_on_Hf": 0.71}, "Pb": {"effective_coordination_number": 4.15, "oxygen_bond_angstrom": 2.419, "share_of_its_oxygens_on_Si": 0.25, "share_of_its_oxygens_on_Hf": 0.88}}, "Si_O_Si_bridges": 42, "oxygens_on_one_Si": 12, "O_O_bonds": 0}, "structure_from_the_learned_potentials": {"cell_angstrom": [10.5, 10.5, 28.0], "elements": "O O Si O O O O O O Si Si Si Si O O Si O Si O O O Si Si O O Si O O Si O O O O Si O Si Si O O Si O O O O O O O O Si O O O Si O O O O Si Si Si Si O Si Si O O O O O Si O O Hf O O Hf O Hf Hf O O O Hf Hf O O Hf O Hf O Hf O O O Hf O Hf O O O O O Hf O O O O O O O O O O O O O O O O Hf O O Hf Hf O O O Hf O O Hf Hf O O O Hf O O Hf Hf O Hf Hf Hf O Pb O O Li Li Pb Li Li O Li O Li", "tags": "1100100101001000111011101110101010011110011010010110010101100001001110102121212121212111222222121111122122221112111121111112112222112222122121221111111111111", "positions_angstrom": [[4.9, 1.941, 12.818], [4.328, 8.534, 9.872], [0.344, 5.976, 6.196], [9.718, 9.804, 5.384], [3.544, 4.03, 10.109], [4.152, 6.838, 7.882], [7.251, 0.693, 5.268], [9.544, 4.118, 11.075], [0.529, 8.757, 7.503], [7.257, 10.373, 11.283], [0.458, 9.596, 8.875], [3.5, 6.407, 6.455], [9.481, 4.857, 15.837], [6.832, 5.11, 6.746], [0.654, 3.058, 7.927], [5.507, 4.121, 6.614], [7.141, 10.454, 9.678], [9.398, 8.304, 11.306], [7.916, 5.394, 9.174], [6.113, 8.684, 7.888], [2.969, 2.025, 8.608], [4.231, 2.887, 9.207], [8.538, 5.361, 10.661], [4.323, 5.068, 5.999], [1.161, 0.102, 12.615], [2.147, 10.007, 11.458], [4.021, 4.798, 12.608], [5.189, 3.599, 8.122], [1.364, 2.0, 8.876], [5.562, 2.706, 5.742], [7.346, 5.157, 11.727], [8.28, 10.356, 7.472], [0.28, 2.608, 12.91], [6.818, 10.139, 8.155], [4.544, 0.043, 5.352], [4.743, 1.09, 11.469], [3.036, 4.925, 11.336], [5.647, 10.241, 11.698], [9.762, 9.098, 9.885], [5.759, 1.071, 5.905], [3.595, 9.379, 7.503], [0.424, 5.264, 16.542], [5.159, 1.965, 10.169], [9.48, 6.137, 7.125], [2.93, 6.442, 10.78], [8.721, 3.647, 7.476], [3.735, 7.748, 5.493], [1.668, 9.486, 10.005], [0.486, 8.895, 5.869], [0.99, 2.367, 10.404], [9.288, 6.746, 10.859], [1.92, 6.02, 6.673], [4.563, 8.34, 8.307], [2.734, 8.527, 17.791], [1.916, 9.595, 5.424], [5.128, 7.245, 11.98], [0.292, 7.362, 5.299], [3.841, 7.706, 11.168], [0.985, 1.334, 13.702], [8.717, 0.44, 6.0], [3.476, 9.358, 5.874], [0.119, 4.393, 5.717], [10.071, 3.192, 6.711], [0.442, 3.401, 11.504], [9.642, 1.796, 5.999], [0.574, 0.648, 8.499], [2.876, 8.68, 12.098], [3.217, 0.674, 11.227], [7.861, 1.08, 12.109], [8.234, 5.179, 7.613], [7.903, 8.915, 11.681], [5.866, 0.78, 7.502], [6.615, 5.952, 21.205], [4.5, 2.709, 16.124], [4.866, 7.065, 20.914], [5.832, 5.543, 12.932], [6.614, 4.578, 22.677], [5.173, 4.42, 18.431], [1.368, 3.288, 22.305], [5.487, 8.009, 16.86], [3.117, 4.579, 22.676], [8.336, 8.083, 15.806], [8.366, 8.538, 22.301], [4.479, 1.118, 14.652], [1.369, 9.793, 20.718], [1.502, 2.982, 16.924], [8.441, 4.486, 18.691], [6.23, 6.936, 14.258], [3.115, 5.952, 21.202], [3.115, 9.828, 22.677], [10.116, 0.705, 21.201], [10.116, 4.581, 22.678], [3.116, 2.138, 22.732], [6.616, 7.388, 22.73], [1.4, 9.835, 18.648], [1.367, 4.542, 20.721], [1.412, 7.092, 17.083], [10.124, 5.603, 19.105], [10.242, 8.286, 12.668], [2.446, 1.746, 14.326], [5.603, 5.07, 16.592], [8.364, 4.543, 20.722], [8.366, 3.288, 22.305], [8.599, 0.445, 16.778], [10.116, 2.14, 22.729], [3.115, 7.387, 22.727], [4.866, 1.816, 20.914], [10.116, 7.391, 22.729], [10.21, 0.479, 18.978], [6.492, 1.466, 14.966], [6.707, 4.07, 14.117], [8.364, 9.792, 20.717], [4.496, 9.648, 14.32], [8.964, 3.274, 15.974], [3.364, 3.437, 18.66], [2.967, 0.652, 19.116], [8.365, 7.067, 20.913], [8.319, 5.496, 16.877], [6.651, 5.66, 19.106], [6.588, 3.218, 15.908], [0.132, 8.359, 17.897], [1.417, 0.51, 17.03], [10.17, 1.601, 17.047], [6.616, 0.702, 21.204], [1.538, 4.543, 11.789], [2.422, 5.886, 18.331], [10.115, 9.831, 22.671], [1.367, 8.538, 22.301], [4.866, 9.79, 20.72], [1.367, 1.819, 20.914], [6.828, 6.838, 16.097], [1.246, 4.28, 18.529], [4.867, 4.54, 20.719], [6.617, 2.138, 22.73], [6.616, 9.829, 22.676], [4.866, 8.536, 22.303], [9.349, 5.468, 14.387], [8.366, 1.819, 20.913], [3.116, 0.702, 21.205], [3.892, 8.804, 16.09], [1.366, 7.068, 20.912], [3.073, 1.763, 17.461], [10.115, 5.953, 21.205], [4.867, 3.287, 22.303], [6.737, 3.21, 18.087], [8.395, 10.329, 14.569], [9.91, 3.109, 18.493], [10.439, 1.008, 14.889], [1.478, 8.14, 13.492], [2.278, 3.475, 15.176], [8.461, 9.116, 18.084], [9.284, 7.313, 14.094], [6.76, 2.218, 13.102], [4.052, 0.241, 16.539], [5.604, 8.672, 13.114], [2.284, 7.668, 15.372], [8.556, 4.269, 13.22]]}, "structure_after_r2SCAN": {"cell_angstrom": [10.5, 10.5, 28.0], "elements": "O O Si O O O O O O Si Si Si Si O O Si O Si O O O Si Si O O Si O O Si O O O O Si O Si Si O O Si O O O O O O O O Si O O O Si O O O O Si Si Si Si O Si Si O O O O O Si O O Hf O O Hf O Hf Hf O O O Hf Hf O O Hf O Hf O Hf O O O Hf O Hf O O O O O Hf O O O O O O O O O O O O O O O O Hf O O Hf Hf O O O Hf O O Hf Hf O O O Hf O O Hf Hf O Hf Hf Hf O Pb O O Li Li Pb Li Li O Li O Li", "tags": "1100100101001000111011101110101010011110011010010110010101100001001110102121212121212111222222121111122122221112111121111112112222112222122121221111111111111", "positions_angstrom": [[4.914, 1.969, 12.771], [4.313, 8.57, 9.859], [0.344, 5.976, 6.196], [9.718, 9.804, 5.384], [3.564, 4.025, 10.126], [4.152, 6.838, 7.882], [7.251, 0.693, 5.268], [9.517, 4.13, 11.052], [0.529, 8.757, 7.503], [7.261, 10.365, 11.274], [0.458, 9.596, 8.875], [3.5, 6.407, 6.455], [9.489, 4.984, 15.771], [6.832, 5.11, 6.746], [0.654, 3.058, 7.927], [5.507, 4.121, 6.614], [7.136, 10.44, 9.673], [9.411, 8.317, 11.277], [7.906, 5.403, 9.166], [6.113, 8.684, 7.888], [2.964, 2.035, 8.603], [4.231, 2.885, 9.205], [8.531, 5.391, 10.651], [4.323, 5.068, 5.999], [1.179, 0.143, 12.618], [2.143, 10.02, 11.46], [3.978, 4.856, 12.615], [5.189, 3.599, 8.122], [1.362, 2.001, 8.875], [5.562, 2.706, 5.742], [7.336, 5.242, 11.72], [8.28, 10.356, 7.472], [0.287, 2.649, 12.882], [6.818, 10.139, 8.155], [4.544, 0.043, 5.352], [4.752, 1.086, 11.445], [3.021, 4.954, 11.315], [5.652, 10.236, 11.692], [9.746, 9.109, 9.856], [5.759, 1.071, 5.905], [3.595, 9.379, 7.503], [0.413, 5.423, 16.493], [5.166, 1.944, 10.134], [9.48, 6.137, 7.125], [2.937, 6.462, 10.734], [8.721, 3.647, 7.476], [3.735, 7.748, 5.493], [1.653, 9.485, 10.015], [0.486, 8.895, 5.869], [0.98, 2.375, 10.397], [9.32, 6.758, 10.825], [1.92, 6.02, 6.673], [4.563, 8.34, 8.307], [2.72, 8.655, 17.785], [1.916, 9.595, 5.424], [5.134, 7.268, 11.934], [0.292, 7.362, 5.299], [3.834, 7.73, 11.146], [1.002, 1.394, 13.682], [8.717, 0.44, 6.0], [3.476, 9.358, 5.874], [0.119, 4.393, 5.717], [10.071, 3.192, 6.711], [0.424, 3.43, 11.474], [9.642, 1.796, 5.999], [0.574, 0.648, 8.499], [2.879, 8.691, 12.093], [3.225, 0.67, 11.202], [7.86, 1.092, 12.068], [8.234, 5.179, 7.613], [7.914, 8.909, 11.666], [5.866, 0.78, 7.502], [6.598, 6.148, 21.129], [4.485, 2.821, 16.02], [4.85, 7.261, 20.838], [5.805, 5.594, 12.921], [6.597, 4.775, 22.601], [5.17, 4.578, 18.387], [1.351, 3.484, 22.229], [5.505, 8.129, 16.869], [3.1, 4.775, 22.6], [8.308, 8.2, 15.717], [8.35, 8.734, 22.224], [4.498, 1.178, 14.614], [1.352, 9.99, 20.642], [1.506, 3.127, 16.844], [8.443, 4.65, 18.627], [6.147, 6.996, 14.25], [3.098, 6.148, 21.126], [3.099, 10.025, 22.601], [10.099, 0.901, 21.125], [10.099, 4.778, 22.601], [3.1, 2.334, 22.655], [6.6, 7.584, 22.654], [1.393, 9.997, 18.578], [1.351, 4.739, 20.645], [1.397, 7.242, 17.059], [10.105, 5.779, 19.03], [10.284, 8.328, 12.615], [2.462, 1.816, 14.287], [5.595, 5.172, 16.531], [8.348, 4.739, 20.646], [8.35, 3.484, 22.228], [8.572, 0.61, 16.727], [10.1, 2.336, 22.653], [3.098, 7.584, 22.651], [4.85, 2.013, 20.838], [10.1, 7.587, 22.652], [10.196, 0.648, 18.9], [6.501, 1.545, 14.93], [6.711, 4.139, 14.086], [8.348, 9.989, 20.641], [4.498, 9.714, 14.315], [8.984, 3.398, 15.904], [3.362, 3.582, 18.58], [2.955, 0.817, 19.053], [8.349, 7.264, 20.837], [8.309, 5.609, 16.794], [6.651, 5.828, 19.025], [6.574, 3.299, 15.878], [0.112, 8.538, 17.815], [1.431, 0.649, 16.962], [10.172, 1.743, 16.982], [6.599, 0.898, 21.128], [1.506, 4.592, 11.712], [2.416, 6.038, 18.308], [10.099, 10.027, 22.594], [1.35, 8.734, 22.225], [4.849, 9.986, 20.644], [1.351, 2.016, 20.838], [6.812, 6.951, 16.063], [1.246, 4.422, 18.457], [4.85, 4.737, 20.643], [6.6, 2.334, 22.654], [6.6, 10.025, 22.6], [4.85, 8.732, 22.227], [9.356, 5.583, 14.316], [8.349, 2.015, 20.837], [3.099, 0.898, 21.129], [3.905, 8.918, 16.105], [1.349, 7.264, 20.836], [3.074, 1.902, 17.39], [10.098, 6.15, 21.129], [4.85, 3.483, 22.227], [6.717, 3.342, 18.053], [8.398, 10.412, 14.538], [9.914, 3.282, 18.415], [10.452, 1.074, 14.862], [1.492, 8.179, 13.497], [2.426, 3.575, 15.125], [8.437, 9.283, 18.034], [9.273, 7.427, 14.045], [6.786, 2.264, 13.061], [4.077, 0.353, 16.524], [5.57, 8.687, 13.126], [2.289, 7.792, 15.361], [8.515, 4.379, 13.203]]}, "run_times": ["melt and quench of 2 cells with the learned potential PET-MAD, 64 runs (157 atoms): 3,296 to 5,521 s each on 4 vCPUs (AMD EPYC, Intel Xeon).", "r²SCAN relaxation, 126 runs (157 atoms): 100 to 691 s each on 16 vCPUs (AMD EPYC, Intel Xeon).", "HSE06 single point, 4 runs (157 atoms): 333 to 671 s each on 16 vCPUs (AMD EPYC, Intel Xeon)."]}